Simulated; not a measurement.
{"formula": "Na2PbPuCl8", "space_group": "P2/m", "property": "relaxed structure and formation energy", "method": {"name": "r²SCAN+U (U = 1 eV on Pu)", "program": "dft", "known_error": "On 18 oxides and halides of Np and Pu in our tests, each left out of the fit of its elements' energies, it missed measured formation enthalpies by 0.04 eV per atom on average, but, partly against estimated enthalpies, it put some halides 0.05 to 0.27 too low."}, "notes": ["A learned potential took the relaxation's first steps, and DFT finished it. No distortion of lower symmetry was looked for, except any that an order of spins or orbitals brings, so the crystal may be unstable against one.", "The values with spin–orbit coupling rest on a further run, with no atom moved and the spins started along c. All the others leave it out. Without spin–orbit coupling, the formation energy of a compound of Pb or Bi is probably too low.", "The hull is built from a list of measured and predicted phases of these elements, in the same method. Most of those were relaxed by a learned potential and then loosely by DFT, which in a few left the potential's cell as it was.", "The energies of the metals with a U, and of O₂, F₂ and Cl₂, each have a shift that is fitted to measured formation enthalpies.", "The density takes Pu's mass number as 244.", "A label such as Cl1 counts that element's sites, in the structure's order.", "The formation energy is relative to bcc Na, fcc Pb, Pu's fitted energy and Cl₂'s fitted energy.", "Our list of phases has no other structure of this formula, so none was compared.", "The moments on plutonium are the spins alone, without the orbital moment, which opposes the spin and is usually as large or larger. The real moments on plutonium, and their order, may be quite different, or they may vanish.", "Plutonium has no stable isotope, so this crystal is radioactive.", "The formation energy isn't corrected for spin–orbit coupling.", "Without spin–orbit coupling, the gap in r²SCAN+U of a compound of Pb, Bi or Po can be far wider than the real one, as it is in PbTe and Bi₂Te₃.", "r²SCAN+U can choose the wrong magnetic order, or give one to a crystal that really has none."], "caution": "Some of these results are doubtful; see the notes after them.", "values": {"formation_energy_eV_per_atom": -1.86, "energy_above_hull_meV_per_atom": 42, "band_gap_eV": 0.46, "gap_is_direct": false, "least_direct_gap_eV": 0.49, "density_g_per_cm3": 3.68, "volume_Å3_per_atom": 29.37, "magnetic_order": "ferromagnetic", "kind_of_order_is_decided_in_this_method": false, "net_moment_μB_per_formula_unit": 4.0, "band_gap_with_spin_orbit_eV": 0.52, "dimensions_of_bonding": 3, "is_polar": false, "nearest_neighbours_Å": {"Pu–Cl": 2.6, "Na–Cl": 2.7, "Pb–Cl": 2.77}, "neighbours": {"Na": "6 Cl (2 at 2.70, 2 at 2.89 and 2 at 2.91 Å) [NaCl₆ octahedron, angles 81 to 99°]", "Pb": "6 Cl (2 at 2.77 and 4 at 2.98 Å) [PbCl₆ octahedron, angles 75 to 105°]", "Pu": "6 Cl (2 at 2.60 and 4 at 2.62 Å) [PuCl₆ octahedron]", "Cl1": "2 Na at 2.70 Å and 1 Pb at 2.77 Å", "Cl2": "1 Pu at 2.60 Å and 2 Na at 2.91 Å", "Cl3": "1 Pu at 2.62 Å, 1 Na at 2.89 Å and 1 Pb at 2.98 Å"}, "lowest_mixture_of_other_formulas": [{"formula": "Na2PuCl6", "space_group": "P4_2/mnm", "share_of_atoms": 0.75, "formation_energy_eV_per_atom": -2.075, "structure_is_from": "OQMD"}, {"formula": "PbCl2", "space_group": "Pnma", "share_of_atoms": 0.25, "formation_energy_eV_per_atom": -1.383, "structure_is_from": "the Materials Project"}], "energy_above_that_mixture_meV_per_atom": 42}, "structure": {"cell": {"a": 6.42, "b": 8.505, "c": 6.46, "beta": 92.27}, "sites": [["Na", "2i", 0, 0.2408, 0], ["Pb", "1g", 0.5, 0, 0.5], ["Pu", "1h", 0.5, 0.5, 0.5], ["Cl", "2m", 0.2324, 0, 0.1532], ["Cl", "2n", 0.2398, 0.5, 0.1806], ["Cl", "4o", 0.2712, 0.2776, 0.657]], "relaxed_in": "r²SCAN+U (U = 1 eV on Pu)", "before_relaxation": {"source": "a calculated one from the Alexandria database", "space_group": "P2/m", "cell": {"a": 6.511, "b": 8.612, "c": 6.647, "beta": 92.73}, "sites": [["Na", "2i", 0, 0.2398, 0], ["Pb", "1g", 0.5, 0, 0.5], ["Pu", "1h", 0.5, 0.5, 0.5], ["Cl", "2m", 0.2115, 0, 0.1769], ["Cl", "2n", 0.2315, 0.5, 0.1979], ["Cl", "4o", 0.2942, 0.2783, 0.6703]]}}, "notes_on_the_results": {"notes": ["Another state ties with parallel spins, which are shown by convention.", "Through its 6 Cl, Na shares edges with 2 Na, and corners with 4 Pb and 4 Pu. Through its 6 Cl, Pb shares edges with 2 Pu, and corners with 8 Na. Through its 6 Cl, Pu shares edges with 2 Pb, and corners with 8 Na.", "The magnetic order is undecided, since the lowest states are too close to rank with confidence.", "Occupations of the f shells' natural orbitals, out of 1 for each spin, with U = 1 eV on Pu: Pu, majority 0.99 × 4, 0.20, 0.19, 0.09 and minority 0.12, 0.10, 0.09, 0.04, 0.03 × 2, 0.00. These 5f orbitals are found without spin–orbit coupling, which would mix them, so the real states are combinations of them.", "The electrons with a U may settle in several states, and this is the lowest that a search found in this cell.", "The band gap is indirect, from the zone-boundary point k = (0, 0.5, 0.5) to the zone-boundary point k = (0.5, 0, 0). Both edges of the gap belong to the majority spin. The least direct gap within one spin lies at the zone-boundary point k = (0, 0.5, 0.5). Here k is in the reciprocal axes of the conventional cell.", "Spin–orbit coupling changes the gap by at most a third, and on average narrows the direct gaps by under a third of the least one, so the bands are taken not to be inverted by it."]}, "run_times": {"relaxation_and_ground_state": ["The learned potential PET-OMat, first guess at the structure, which DFT may not use (12 atoms): 8 s on 4 vCPUs (AMD EPYC).", "r²SCAN+U single point, 6 runs (12 atoms, spin-polarised): from 27 s (16 k-points, light settings) to 3.0 min (36 k-points) on 4 vCPUs (Intel Xeon), summing to 6.7 min.", "r²SCAN+U single point, 11 runs (spin-polarised): from 25 s (24 atoms, 16 k-points, light settings) to 1.8 min (24 atoms, 60 k-points) on 16 vCPUs (Intel Xeon), summing to 8.1 min.", "r²SCAN+U search for the lowest filling of the orbitals, 2 runs (12 atoms, 8 k-points, spin-polarised, light settings): 22 to 83 s each on 4 vCPUs (Intel Xeon).", "r²SCAN+U relaxation (12 atoms, 60 k-points, spin-polarised, 15 steps): 6.8 min on 16 vCPUs (Intel Xeon).", "r²SCAN+U single point with band energies, 3 runs (12 atoms, spin-polarised): from 16 s (36 k-points, bands at 14 k-points) to 70 s (120 k-points, bands at 146 k-points) on 16 vCPUs (Intel Xeon), summing to 2.2 min.", "r²SCAN+U+SOC single point with band energies, 2 runs (12 atoms, 36 k-points): 1.7 min (bands at 14 k-points) and 9.0 min (with a search for the band edges over many further k-points) on 16 vCPUs (Intel Xeon).", "Together these used 8.0 vCPU-hours."]}}